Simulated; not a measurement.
{"formula": "ScZrSn2", "space_group": "P2/c", "property": "relaxed structure and formation energy", "method": {"name": "r²SCAN", "program": "dft", "known_error": "On alloys and other crystals with few anions or none in our tests, it missed measured formation enthalpies by 0.05 eV per atom and volumes by 1.5% on average. Its competing phases and elements may have used any of our builds. Put on one zero, their energies agreed within 0.13 meV per atom in nine of ten, but about one magnetic run in fifty ended in another state."}, "notes": ["A learned potential took the relaxation's first steps, and DFT finished it. No distortion of lower symmetry was looked for, except any that an order of spins or orbitals brings, so the crystal may be unstable against one.", "The values with spin–orbit coupling rest on a further run, with no atom moved. All the others leave it out.", "The hull is built from a list of measured and predicted phases of these elements, in the same method. Most of those were relaxed by a learned potential and then loosely by DFT, which in a few left the potential's cell as it was.", "In our tests the cohesive energies of 22 transition metals missed by 0.4 eV per atom on average, and a compound carries its elements' errors in proportion.", "The states at the Fermi level are averaged over about 0.1 eV.", "A label such as Sn1 counts that element's sites, in the structure's order.", "The formation energy is relative to hcp Sc (ferromagnetic in r²SCAN, unlike the real metal; the moments lower that metal by about 40 meV per Sc atom), ω-Zr (lower in r²SCAN than its usual form) and grey Sn.", "Our list of phases has no other structure of this formula, so none was compared.", "r²SCAN puts grey tin, the reference for Sn, about 0.1 eV per atom too far below white tin, the metal (against the real difference in Mehl et al., arXiv:2010.07168). So a metal's formation energy can be about 0.1 eV too high for each Sn atom, as our fit to measured intermetallics also finds, with a wide scatter. That changes its energy above the hull only where elemental Sn is a competing phase."], "structure": {"cell": {"a": 5.876, "b": 5.884, "c": 11.232, "beta": 105.37}, "sites": [["Sc", "4g", 0.1956, 0.1284, 0.1304], ["Zr", "4g", 0.3171, 0.3805, 0.8721], ["Sn", "4g", 0.1712, 0.3731, 0.6016], ["Sn", "4g", 0.3207, 0.1212, 0.3998]], "relaxed_in": "r²SCAN", "before_relaxation": {"source": "a calculated one from the Alexandria database", "space_group": "P2/c", "cell": {"a": 5.892, "b": 5.9, "c": 11.251, "beta": 105.36}, "sites": [["Sc", "4g", 0.1956, 0.129, 0.1302], ["Zr", "4g", 0.3165, 0.3797, 0.872], ["Sn", "4g", 0.1714, 0.3723, 0.6012], ["Sn", "4g", 0.3207, 0.1217, 0.3996]]}}, "values": {"formation_energy_eV_per_atom": -0.591, "energy_above_hull_meV_per_atom": 55, "cohesive_energy_eV_per_atom": 4.65, "band_gap_eV": 0.0, "states_at_fermi_level_per_eV_per_atom": 0.3, "unenhanced_sommerfeld_coefficient_mJ_per_K2_per_mol_of_atoms": 0.71, "density_g_per_cm3": 6.63, "volume_Å3_per_atom": 23.41, "magnetic_order": "none", "formation_energy_with_spin_orbit_eV_per_atom": -0.593, "band_gap_with_spin_orbit_eV": 0.0, "states_at_fermi_level_with_spin_orbit_per_eV_per_atom": 0.3, "dimensions_of_bonding": 3, "is_polar": false, "nearest_neighbours_Å": {"Sc–Sn": 2.92, "Zr–Sn": 2.93}, "neighbours": {"Sc": "7 Sn at 2.92 to 3.24 Å, 1 Zr at 3.50 Å and 1 Sc at 3.55 Å", "Zr": "7 Sn at 2.93 to 3.26 Å, 1 Zr at 3.40 Å and 1 Sc at 3.50 Å", "Sn1": "4 Zr at 2.93 to 3.26 Å, 3 Sc (1 at 2.95, 1 at 2.97 and 1 at 3.24 Å) and 2 Sn at 3.01 and 3.03 Å", "Sn2": "4 Sc at 2.92 to 3.23 Å, 3 Zr (1 at 2.95, 1 at 2.97 and 1 at 3.25 Å) and 2 Sn at 3.00 and 3.03 Å"}, "lowest_mixture_of_other_formulas": [{"formula": "ScSn", "space_group": "I4_1/amd", "share_of_atoms": 0.5, "formation_energy_eV_per_atom": -0.695, "structure_is_by_analogy": true}, {"formula": "Zr5Sn4", "space_group": "P6_3/mcm", "share_of_atoms": 0.375, "formation_energy_eV_per_atom": -0.65, "structure_is_from": "the Materials Project"}, {"formula": "ZrSn2", "space_group": "Fddd", "share_of_atoms": 0.125, "formation_energy_eV_per_atom": -0.434, "structure_is_from": "the Materials Project"}], "energy_above_that_mixture_meV_per_atom": 55}, "notes_on_the_results": {"notes": ["No lower state came from starting with parallel or opposed spins."]}, "run_times": {"relaxation_and_ground_state": ["The learned potential PET-MAD, first guess at the structure, which DFT may not use (16 atoms): 12 s on 4 vCPUs (Intel Xeon).", "r²SCAN single point, 3 runs (16 atoms): from 16 s (24 k-points, spin-polarised) to 31 s (90 k-points, light settings) on 4 vCPUs (Intel Xeon), summing to 63 s.", "r²SCAN single point, 10 runs: from 13 s (16 atoms, 90 k-points, spin-polarised, light settings) to 39 s (32 atoms, 45 k-points, spin-polarised, light settings) on 16 vCPUs (Intel Xeon), summing to 4.5 min.", "r²SCAN relaxation (16 atoms, 112 k-points, 5 steps): 35 s on 16 vCPUs (Intel Xeon).", "r²SCAN single point with band energies (16 atoms, 140 k-points, bands at 206 k-points): 57 s on 16 vCPUs (Intel Xeon).", "r²SCAN single point with density of states (16 atoms, 60 k-points, 480-point k-mesh for the density of states): 27 s on 16 vCPUs (Intel Xeon).", "r²SCAN+SOC single point with density of states (16 atoms, 60 k-points, 480-point k-mesh for the density of states): 89 s on 16 vCPUs (Intel Xeon).", "Together these used 2.2 vCPU-hours."]}}